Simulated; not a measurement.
{"formula": "SrPdF4", "space_group": "I4/mcm", "property": "relaxed structure and formation energy", "method": {"name": "r²SCAN", "program": "dft", "known_error": "On oxides and halides in our tests, it missed measured formation enthalpies by 0.07 eV per atom and volumes by 1% on average. Its competing phases and elements may have used any of our builds. Put on one zero, their energies agreed within 0.13 meV per atom in nine of ten, but about one magnetic run in fifty ended in another state."}, "notes": ["A learned potential took the relaxation's first steps, and DFT finished it. No distortion of lower symmetry was looked for, except any that an order of spins or orbitals brings, so the crystal may be unstable against one.", "The hull is built from a list of measured and predicted phases of these elements, in the same method. Most of those were relaxed by a learned potential and then loosely by DFT, which in a few left the potential's cell as it was.", "In our tests the cohesive energies of 22 transition metals missed by 0.4 eV per atom on average, and a compound carries its elements' errors in proportion.", "The formation energy is relative to fcc Sr (ferromagnetic in r²SCAN, unlike the real metal; the moments lower that metal by about 8 meV per Sr atom), fcc Pd (ferromagnetic in r²SCAN, unlike the real metal; the moments lower that metal by about 10 meV per Pd atom) and F₂ molecules.", "Our list of phases has no other structure of this formula, so none was compared.", "In our tests on compounds of Rh, Ir, Pd, Pt or Au with oxygen or a halogen, the gap in r²SCAN was typically 30 to 50% narrower than HSE06's, which may itself be too wide."], "structure": {"cell": {"a": 5.826, "c": 10.68}, "sites": [["Sr", "4a", 0, 0, 0.25], ["Pd", "4d", 0, 0.5, 0], ["F", "16l", 0.1699, 0.6699, 0.1318]], "relaxed_in": "r²SCAN", "before_relaxation": {"source": "a calculated one from the Materials Project", "space_group": "I4/mcm", "cell": {"a": 5.832, "c": 10.664}, "sites": [["Sr", "4a", 0, 0, 0.25], ["Pd", "4d", 0, 0.5, 0], ["F", "16l", 0.1696, 0.6696, 0.1323]]}}, "values": {"formation_energy_eV_per_atom": -2.837, "energy_above_hull_meV_per_atom": 0, "cohesive_energy_eV_per_atom": 4.41, "band_gap_eV": 1.68, "gap_is_direct": true, "least_direct_gap_eV": 1.68, "density_g_per_cm3": 4.95, "volume_Å3_per_atom": 15.1, "magnetic_order": "none", "dimensions_of_bonding": 3, "is_polar": false, "nearest_neighbours_Å": {"Pd–F": 1.99, "Sr–F": 2.5}, "neighbours": {"Sr": "8 F at 2.50 Å [SrF₈ square antiprism]", "Pd": "4 F at 1.99 Å [PdF₄ square]", "F": "1 Pd at 1.99 Å and 2 Sr at 2.50 Å"}, "shortest_distances_of_other_pairs_Å": {"Sr–Pd": 3.95}, "lowest_mixture_of_other_formulas": [{"formula": "Sr2PdF6", "space_group": "Cmce", "share_of_atoms": 0.75, "formation_energy_eV_per_atom": -3.304, "structure_is_by_analogy": true}, {"formula": "PdF2", "space_group": "Pa-3", "share_of_atoms": 0.25, "formation_energy_eV_per_atom": -1.412, "structure_is_from": "the Materials Project"}], "energy_above_that_mixture_meV_per_atom": -6}, "measured": ["Measured: density 4.97 g/cm³ (KBrF4 type, pycnometry).", "Measured: density 5 g/cm³ (KBrF4 type, X-ray)."], "notes_on_the_results": {"notes": ["Through its 8 F, Sr shares edges with 4 Sr, and corners with 8 Pd. Through its 4 F, Pd shares corners with 8 Sr.", "The PdF₂ in the mixture lies 2 meV per atom below its usual form, which is in space group P4_2/mnm (COD 2310524).", "The relaxed crystal is itself among the listed phases, one from the Materials Project, and the Materials Project or the COD lists a sample in its space group.", "No moments survive from a start with parallel spins.", "The band gap is direct, at the zone-boundary point k = (0.5, 0.5, 0). Here k is in the reciprocal axes of the conventional cell."]}, "run_times": {"relaxation_and_ground_state": ["r²SCAN single point, 2 runs (12 atoms): 7 s (75 k-points, spin-polarised) and 9 s (200 k-points) on 4 vCPUs (AMD EPYC).", "r²SCAN relaxation (12 atoms, 75 k-points, 5 steps): 9 s on 4 vCPUs (AMD EPYC).", "r²SCAN single point with band energies, 2 runs (12 atoms, 75 k-points): 6 s (bands at 8 k-points) and 9 s (bands at 39 k-points) on 4 vCPUs (AMD EPYC).", "Together these used 2.7 vCPU-minutes."]}}